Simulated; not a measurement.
{"what": "The passage of one Cr atom through monolayer 1H-WS₂ with two S vacancies, one in each face and as close as they can be.", "series": ["Metals through monolayer 1H-WS₂ with two S vacancies, one in each face and as close as they can be (the metal changes)", "Cr through openings in monolayer 1H-WS₂ (the opening changes)", "Cr through sheets with two chalcogen vacancies, one in each face and as close as they can be (the sheet changes)"], "method": "Plane-wave PAW DFT in our DFT code, with a smooth cutoff about 480 eV, Gaussian smearing of 0.01 eV, a dipole correction and a search for lower electronic states at each minimum and top. Structures, and every value that names no other method, are from r²SCAN+rVV10 on Γ alone, at its own lattice constant. The values of HSE06+rVV10, rev-vdW-DF2, RPBE are single points at those structures, and not their own minima or saddles. HSE06's rVV10 has our DFT code's own fitted damping. RPBE has no dispersion. Each value under energies includes the change that r²SCAN+rVV10 gave on a Γ-centred 3×3 k-mesh. The periodic cell is neutral, with one guest, and the sheet free-standing, with no substrate, metal film or field. Energies are static, with no zero-point or thermal terms, and with collinear spin and no spin–orbit coupling.", "search": "The learned potential PET-MAD-S 1.6 proposed the structures: it dropped the atom on up to ten spots of each face (or of one, where they're alike) and put it at 16 random places in the sheet, all within 2.4 Å of the defect's middle, and relaxed 14 ways through, of which 3 had their minima relaxed in DFT. The minima and tops given here were then relaxed in r²SCAN+rVV10, with every atom free and the cell fixed, the tops by a climbing elastic band. The atom was also dropped into the widest channel in r²SCAN+rVV10 itself. The path is the lowest over all those hops, which may be joined through copies by symmetry. Hops that looked far lower than the highest weren't climbed. No path was tried on which the atom stays behind in place of one of the sheet's, so a lower route may exist.", "lab_check": "The barriers are unchecked, as we found no measured one for a metal's passage through a known opening. Against related measurements, mostly on supported sheets or bulk crystals, r²SCAN+rVV10 missed two of our marks. Taking a top under the free atom's energy plus 0.3 eV as passable, it gave 4 of 5 reported outcomes (3 of them inferred with DFT's help), but not the only one that was blocked, Au at bilayer silica. For K on graphene it gave a binding 46% (0.46 eV) stronger, and a height just over 7% lower, than those on graphite, against marks of 25% and 7%. It met our marks on 6 bond lengths in graphene's holes (1.2% off on average; 4 are EXAFS fits of N-doped carbon powders) and on adatoms' sites and magnetism (5 of 6 right, but not Co's site).", "known_errors": "The search can miss a lower path or minimum. A second one, with other random starts and twice the effort, moved 5 of 58 random cases' barriers by over 0.1 eV: one down by 0.4 eV (53%), and four up by 8 to 14%. Another learned potential led DFT to a barrier over 0.1 eV lower in 2 of 27 (by 4 to 5%), and to such a deeper minimum in 1 of 28 (by 7% of its binding). Cells about twice as large moved 10 barriers by 0.05 eV on average (1.5% of their mean, but 45% of the smallest), and their binding energies by up to 7%, though the cases that depend most on the k-mesh weren't among them. In 4 cases VASP, on the same structures, differed by up to 0.02 eV in the barrier (at most 8%) and up to 0.13 eV in the binding energy (29% of that one).", "definitions": "A minimum counts if the guest has pulled none of the sheet's atoms from its place and lies within 3.2 Å of the defect's axis, or else only where no other was found. A landing is the lowest such one that an atom dropped from that side relaxed into, which can lie within the sheet, or at which the proposed paths stopped at over 2.1 Å from the middle on that side, if the way from there has the same top. A barrier is the path's top over that landing, so it leaves out the energy to get away again afterwards. The binding energy is the free atom's and the empty sheet's, less that of the deepest minimum that counts, which needn't lie on the path. A height is over the sheet's middle plane, as that lies about the atom. The solid metal is antiferromagnetic bcc Cr.", "empty_sheet": {"cell": "W27S52", "unstrained_lattice_constant_A": 3.17, "faces_are_alike": true, "widest_straight_channel_radius_to_the_nuclei_A": 1.73, "cell_moment_muB": {"r²SCAN+rVV10": 0.0, "HSE06+rVV10": 0.0, "rev-vdW-DF2": 0.0, "RPBE": 0.0}, "highest_filled_and_lowest_empty_level_from_the_upper_vacuum_eV": {"r²SCAN+rVV10": [-5.91, -4.51], "HSE06+rVV10": [-6.19, -4.34]}, "about": "This is the lowest form that was found from starts near the plain cut. One whose atoms have hopped to other sites could be lower.", "largest_move_as_the_opening_relaxed_A": 0.19}, "free_atom_moment_muB": {"r²SCAN+rVV10": 6.0, "HSE06+rVV10": 6.0, "rev-vdW-DF2": 6.0, "RPBE": 6.0}, "outcome": "In r²SCAN+rVV10 the cell's moment is 4 μB at the upper landing and 0 at the top, so the barrier assumes that the spin changes freely on the way.", "energies": {"barrier_from_above_eV": {"r²SCAN+rVV10": 3.71, "HSE06+rVV10": 4.49, "rev-vdW-DF2": 2.88, "RPBE": 3.4}, "binding_energy_eV": {"r²SCAN+rVV10": 2.41, "HSE06+rVV10": 2.46, "rev-vdW-DF2": 2.43, "RPBE": 1.84}, "top_over_the_free_atom_eV": {"r²SCAN+rVV10": 1.3, "HSE06+rVV10": 2.03, "rev-vdW-DF2": 0.45, "RPBE": 1.57}, "deepest_minimum_over_the_solid_metal_eV": {"r²SCAN+rVV10": 1.34}, "top_over_the_solid_metal_eV": {"r²SCAN+rVV10": 5.05}, "deepest_minimum_over_an_adatom_on_the_perfect_sheet_eV": {"r²SCAN+rVV10": -1.37, "HSE06+rVV10": -1.63, "rev-vdW-DF2": -1.36, "RPBE": -1.29}, "top_over_an_adatom_on_the_perfect_sheet_eV": {"r²SCAN+rVV10": 2.34, "HSE06+rVV10": 2.86, "rev-vdW-DF2": 1.52, "RPBE": 2.11}}, "agreement": {"barrier_from_above": "The 4 functionals span 1.61 eV (43% of r²SCAN+rVV10's value), and agree on the sign.", "binding_energy": "The 4 functionals span 0.62 eV (26% of r²SCAN+rVV10's value), and agree on the sign.", "top_over_the_free_atom": "The 4 functionals span 1.58 eV (122% of r²SCAN+rVV10's value), and agree on the sign."}, "rates": {"about": "log₁₀ of the passages a second of an atom at the upper landing, by Arrhenius's law with an assumed, and not calculated, attempt frequency of 10¹³ per second. It leaves out getting away on the far side, and the atom's leaving by easier ways.", "at_100_C": {"r²SCAN+rVV10": -37.1, "HSE06+rVV10": -47.6, "rev-vdW-DF2": -25.9, "RPBE": -32.9, "spread_in_decades": 21.7}, "at_400_C": {"r²SCAN+rVV10": -14.8, "HSE06+rVV10": -20.6, "rev-vdW-DF2": -8.6, "RPBE": -12.5, "spread_in_decades": 12.1}}, "landing_from_above": {"height_A": 2.18, "nearest_neighbours_A": {"W": [2.73, 2.73, 2.85]}, "guest_hirshfeld_moment_muB": 4.14, "guest_bader_charge_e": 0.75, "largest_move_of_a_sheet_atom_A": 0.11, "cell_moment_muB": {"r²SCAN+rVV10": 4.0, "HSE06+rVV10": 4.0, "rev-vdW-DF2": 4.0, "RPBE": 4.0}, "highest_filled_and_lowest_empty_level_from_the_upper_vacuum_eV": {"r²SCAN+rVV10": [-4.93, -4.24], "HSE06+rVV10": [-5.18, -4.04]}}, "top_of_the_path": {"height_A": -0.43, "nearest_neighbours_A": {"W": [2.12, 2.12, 2.61, 2.69], "S": [2.58, 2.58]}, "guest_hirshfeld_moment_muB": 0.08, "guest_bader_charge_e": 0.22, "sheet_bonds_opened": ["W–W from 2.84 to 4.13 Å"], "largest_move_of_a_sheet_atom_A": 0.65, "cell_moment_muB": {"r²SCAN+rVV10": 0.0, "HSE06+rVV10": 2.0, "rev-vdW-DF2": 0.0, "RPBE": 0.0}, "about_the_moments": "On the finer k-mesh r²SCAN+rVV10 gives the cell 2.0 μB, so these moments, and the splitting of any levels, come partly from the coarser one.", "highest_filled_and_lowest_empty_level_from_the_upper_vacuum_eV": {"r²SCAN+rVV10": [-5.68, -5.1], "HSE06+rVV10": [-5.91, -5.26]}, "energy_of_bending_the_sheet_alone_eV": 3.88}, "path": {"about": "From above to below, in r²SCAN+rVV10, without the finer mesh. Energies count from the landing from above, and the images' include the smearing's entropy.", "steps": [{"minimum_eV": 0.0, "height_A": 2.18, "nearest_neighbours_A": {"W": [2.73, 2.73, 2.85]}}, {"hop": "climbed", "top_eV": 3.72, "images_height_A": [2.18, 2.17, 1.74, 1.16, 0.43, -0.43, -1.16, -2.0, -2.18], "images_eV": [0.0, 0.0, 0.75, 1.95, 3.72, 3.72, 1.94, 0.23, 0.0], "images_cell_moment_muB": [4.0, 4.0, 4.0, 0.0, 0.0, 0.0, 0.0, 4.0, 4.0]}, {"minimum_eV": 0.0, "height_A": -2.18, "nearest_neighbours_A": {"W": [2.73, 2.73, 2.85]}}], "crosses_this_far_from_the_axis_A": 1.0, "higher_paths_tops_eV": [4.76]}, "structures": {"about": "Cartesian positions in Å, from r²SCAN+rVV10, of the guest and of 24 of the sheet's atoms about its way.", "cell": [[14.265, 8.236, 0.0], [-14.265, 8.236, 0.0], [0.0, 0.0, 17.0]], "empty": ["W 3.12 -1.80 0.00", "W 1.42 0.82 0.00", "S 3.05 0.02 1.56", "S 3.05 0.02 -1.56", "W 4.71 0.92 0.00", "W -1.42 0.82 0.00", "W -3.15 3.62 0.00", "S -1.54 2.64 1.56", "S -1.54 2.64 -1.56", "W 0.00 3.60 0.00", "S 1.54 2.64 1.56", "S 1.54 2.64 -1.56", "S 0.00 5.46 1.56", "S 0.00 5.46 -1.56", "W 3.15 3.62 0.00", "W -3.12 -1.80 0.00", "S -1.51 -2.65 1.56", "S -1.51 -2.65 -1.56", "W 0.00 -1.64 0.00", "S 1.51 -2.65 1.56", "S 1.51 -2.65 -1.56", "W -4.71 0.92 0.00", "S -3.05 0.02 1.56", "S -3.05 0.02 -1.56"], "landing_from_above": ["Cr -0.01 0.28 2.17", "W 3.15 -1.80 0.00", "W 1.52 0.80 -0.04", "S 3.10 0.01 1.56", "S 3.13 -0.01 -1.59", "W 4.74 0.91 -0.01", "W -1.52 0.80 -0.04", "W -3.15 3.62 -0.01", "S -1.54 2.62 1.55", "S -1.55 2.67 -1.58", "W 0.00 3.60 -0.01", "S 1.54 2.62 1.55", "S 1.55 2.67 -1.57", "S 0.00 5.45 1.56", "S 0.00 5.46 -1.55", "W 3.15 3.62 0.00", "W -3.15 -1.80 0.00", "S -1.53 -2.63 1.57", "S -1.52 -2.64 -1.55", "W 0.00 -1.61 0.03", "S 1.53 -2.63 1.57", "S 1.52 -2.64 -1.55", "W -4.74 0.91 -0.01", "S -3.10 0.01 1.56", "S -3.13 -0.01 -1.59"], "top_of_the_path": ["Cr 0.00 0.99 -0.45", "W 3.25 -1.80 -0.01", "W 2.07 0.83 -0.03", "S 3.38 -0.06 1.67", "S 3.44 -0.07 -1.67", "W 4.92 0.89 0.00", "W -2.07 0.83 -0.03", "W -3.19 3.63 -0.01", "S -1.60 2.64 1.51", "S -1.61 2.63 -1.63", "W 0.00 3.65 -0.03", "S 1.60 2.64 1.51", "S 1.61 2.63 -1.63", "S 0.00 5.45 1.57", "S 0.00 5.47 -1.58", "W 3.19 3.63 -0.01", "W -3.25 -1.80 -0.01", "S -1.54 -2.58 1.53", "S -1.54 -2.59 -1.54", "W 0.00 -1.58 0.00", "S 1.54 -2.58 1.53", "S 1.54 -2.59 -1.54", "W -4.92 0.89 0.00", "S -3.38 -0.06 1.67", "S -3.44 -0.07 -1.67"]}, "run_times": ["relaxation with r²SCAN+rVV10 in our DFT code (3 atoms): 5 s on 8 vCPUs (AMD EPYC).", "starting structures, relaxed by the learned potential PET-MAD-S 1.6 (79 atoms): 45 s on 4 vCPUs (AMD EPYC).", "r²SCAN+rVV10 relaxations in our DFT code, with searches for lower electronic states, 19 runs (79 to 80 atoms): 65 to 903 s each on 16 vCPUs (AMD EPYC, Intel Xeon).", "a search for resting places and paths, by the learned potential PET-MAD-S 1.6 (80 atoms): 2,214 s on 8 vCPUs (AMD EPYC).", "r²SCAN+rVV10 climbing elastic band in our DFT code, with a search for lower electronic states at its top, 3 runs (80 atoms): 1,861 to 3,490 s each on 16 vCPUs (AMD EPYC).", "single points in our DFT code, with searches for lower electronic states, by r²SCAN+rVV10, rev-vdW-DF2, RPBE, 4 runs (1 to 80 atoms): 35 to 950 s each on 16 vCPUs (AMD EPYC).", "HSE06+rVV10 single point in our DFT code, started from r²SCAN+rVV10's, with searches for lower electronic states, 4 runs (1 to 80 atoms): 17 to 50 s each on one H200.", "single points in our DFT code, with searches for lower electronic states, by r²SCAN+rVV10 (79 atoms): 266 s on 16 vCPUs (AMD EPYC).", "r²SCAN+rVV10 relaxation of the solid metal in our DFT code (2 atoms): 10 s on 8 vCPUs (AMD EPYC)."]}